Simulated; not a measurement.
{"formula": "La2CuZn4Ge3", "space_group": "P-4m2", "property": "orbital make-up of the electronic states", "method": {"name": "r²SCAN, with Löwdin's projections of the states", "program": "our DFT code", "known_error": "In our tests on 61 crystals, our DFT code and VASP agreed within 0.05 eV on a centre and 1 point on a share nine times in ten, but another choice of orbitals often changes a share by 10 to 60% of itself, and typically moves a centre by 0.1 eV, or by 0.3 for an early metal's d and 0.7 for a metal's p."}, "notes": ["Our DFT code projects the states on free atoms' orbitals, made orthogonal by Löwdin's method, and our own script averages over energy, so counts and shares are approximate.", "A shell's centre is the mean energy of the middle 80% of its filled states, over all its element's atoms, and its marks are the means around their 10% and 90% points. Its count includes its share of the bonds, so a formally empty shell has one too.", "In our tests against measurement (in arXiv:1505.05245 and arXiv:2007.11150), r²SCAN put the d states of Zn and Cd 1.6 to 3.2 eV too high.", "Energies are from the Fermi level, and states are counted down to −12 eV, or −17 for La 5d, Zn 3d, Ge 4s and Ge 4p. A shell may have gaps between its marks, so its centre is a mean and needn't be a level. Weight in a distant band can pull a mark far out, and the centre too.", "Densities of states are of both spins, and are converged to about 5%, except beside narrow peaks and in dips. Those at the Fermi level are averaged over about 0.1 eV, so beside a steep edge they take in its tail.", "The rest of the states lies in shells that aren't named, such as most elements' outer s, or in no orbital, as between the atoms. Most metals' empty p shells aren't projected on, so their neighbours' counts and shares take in part of that weight.", "The d shell of La is wide enough to take in part of the neighbours' states, so its weight in the filled states and at the Fermi level can be too high.", "The f shell of La is empty in the free atom, so its count is mixed in from other states, and its weight in the filled states and at the Fermi level depends much on the projection."], "structure": {"cell": {"a": 4.266, "c": 10.476}, "sites": [["La", "2g", 0, 0.5, 0.2452], ["Cu", "1a", 0, 0, 0], ["Zn", "1c", 0.5, 0.5, 0.5], ["Zn", "1d", 0, 0, 0.5], ["Zn", "2g", 0, 0.5, 0.8767], ["Ge", "1b", 0.5, 0.5, 0], ["Ge", "2g", 0, 0.5, 0.6394]], "relaxed_in": "r²SCAN", "starting_structure": "a calculated one from the Alexandria database"}, "values": {"filled_shells": {"La 5d": {"electrons_per_atom": 2.5, "centre_eV": -2.69, "lower_mark_eV": -8.0, "upper_mark_eV": -0.4}, "La 4f": {"electrons_per_atom": 0.2, "centre_eV": -1.85, "lower_mark_eV": -5.6, "upper_mark_eV": -0.2}, "Cu 3d": {"electrons_per_atom": 9.8, "centre_eV": -2.99, "lower_mark_eV": -3.7, "upper_mark_eV": -2.3}, "Zn 3d": {"electrons_per_atom": 9.9, "centre_eV": -7.85, "lower_mark_eV": -8.2, "upper_mark_eV": -7.5}, "Ge 4s": {"electrons_per_atom": 1.5, "centre_eV": -9.1, "lower_mark_eV": -10.6, "upper_mark_eV": -4.1}, "Ge 4p": {"electrons_per_atom": 3.6, "centre_eV": -3.18, "lower_mark_eV": -6.5, "upper_mark_eV": -1.1}}, "states_at_the_fermi_level_per_eV_per_atom": 0.17, "mean_states_per_eV_per_atom_in_ranges_from_the_fermi_level": {"−1.5 to 0 eV": 0.33, "−0.3 to 0 eV": 0.31, "0 to 0.3 eV": 0.23, "0 to 1.5 eV": 0.42}, "shares_at_the_fermi_level_percent": {"La 5d": 40, "Ge 4p": 23, "La 4f": 6, "Cu 3d": 3, "Ge 4s": 3, "Zn 3d": 2, "the rest": 24}, "states_at_the_fermi_level_per_eV_per_atom_of_its_element": {"La 5d": 0.34, "La 4f": 0.053, "Cu 3d": 0.048, "Zn 3d": 0.007, "Ge 4s": 0.014, "Ge 4p": 0.13}}, "ground_state": {"method": "r²SCAN", "program": "our DFT code", "energy_above_hull_meV_per_atom": 40, "magnetic_order": "none"}, "notes_on_the_results": {"notes": ["Within 1.5 eV of the Fermi level the density of states, per eV and atom and averaged over about 0.1 eV, is highest (0.80) at +1.45 eV. Within 1.5 eV of the Fermi level it is lowest (0.17) at the Fermi level."]}, "run_times": {"this_property": ["Our DFT code, r²SCAN single point with density of states (10 atoms, 256 k-points, 1,792-point k-mesh for the density of states): 38 s on 16 vCPUs (AMD EPYC)."]}}